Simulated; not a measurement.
{"formula": "TiPd2Zn3", "space_group": "P4mm", "property": "a calculation that gave no result", "of": {"calculation": "magnetocrystalline anisotropy", "settings": {"functional": "r2SCAN", "self-consistent": false}}, "method": {"name": "magnetocrystalline anisotropy, for the crystal as relaxed in r²SCAN", "program": "dft"}, "notes": ["The remaining notes are on the crystal's structure and ground state.", "r²SCAN can give a metal moments that are too large, or that the real one lacks, and can choose the wrong order."], "caution": "The crystal's structure or ground state is in some doubt; see the notes after the results.", "structure": {"cell": {"a": 3.18, "c": 8.608}, "sites": [["Ti", "1a", 0, 0, 0], ["Pd", "1a", 0, 0, 0.3402], ["Pd", "1b", 0.5, 0.5, 0.8338], ["Zn", "1a", 0, 0, 0.6645], ["Zn", "1b", 0.5, 0.5, 0.1801], ["Zn", "1b", 0.5, 0.5, 0.5008]], "relaxed_in": "r²SCAN", "starting_structure": "a calculated one from the Open Quantum Materials Database"}, "ground_state": {"method": "r²SCAN", "program": "dft", "energy_above_hull_meV_per_atom": 73, "magnetic_order": "antiferromagnetic", "kind_of_order_is_decided_in_this_method": false}, "notes_on_the_results": {"notes": ["The anisotropy is not settled, since the spins' response to spin–orbit coupling could not be solved.", "The remaining notes are on the crystal's structure and ground state.", "The magnetic order is undecided, since the lowest states are too close to rank with confidence."]}, "run_times": {"this_calculation": ["r²SCAN single point with force-theorem magnetic anisotropy, stopped by an error (12 atoms, 288 k-points, spin-polarised): 72 s on 16 vCPUs (AMD EPYC)."]}}